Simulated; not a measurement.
{"series": "SiH* → H* + Si* on Rh(111)", "what_changes": "the layer that covers the face", "about": "These values are gathered from the members' own records, and the series may have further members that aren't given here. A pair of members is compared in the methods that have both. The methods disagree on it if two put it in opposite orders, each by more than any stated margin, and it's otherwise too close to tell if one is within that margin. Signs are counted likewise. A percentage is null where the mean size is within the margin. Agreement between methods doesn't show that they're right.", "quantities": [{"quantity": "the top above the reactants, in eV", "methods_and_checks": ["Plane-wave PAW DFT. rev-vdW-DF2 made the structures and vibrations, from starts that learned potentials proposed, and r²SCAN+rVV10, optB88-vdW and RPBE are single points on those structures. optB88-vdW is close kin to rev-vdW-DF2, so their agreement shows little. RPBE has no dispersion, so it binds large fragments too weakly, to the slab and to each other. A star marks what is adsorbed. Energies are electronic, with no zero-point energy unless they say so. PET-MAD ran with D3 dispersion. A covered cell keeps its whole layer, and no barrier to getting through that is counted. Against 15 barriers of small molecules on Ru, Rh, Ir and NiAl, derived from measurements (three are those of functionals that match molecular beams, one of them RPBE), the mean absolute error was 0.41 eV (46% of the mean size) in rev-vdW-DF2, 0.50 (55%) in r²SCAN+rVV10, 0.35 (39%) in optB88-vdW and 0.16 (18%) in RPBE. On average rev-vdW-DF2 put the 7 from the gas 0.56 eV (77%) too low, the 5 splittings on the surface 0.29 eV (31%) too low and the 3 recombinations 0.28 eV (22%) too high. In rev-vdW-DF2, 29 differences between them of over 0.2 eV (0.87 on average) were 58% off, and 86% had the right sign. So rev-vdW-DF2 missed our pass mark (0.2 eV and 25%, with differences under 50% off and 85% right in sign). RPBE met it. Trends between faces are barely tested. No measured case had a halogen, a precursor or a large ligand, or was on Mo or a silicide. That check is of clean faces. Among spectators only two values were checked, water's binding among O on Ru and CO's barrier to burning among O on Rh (with 0.44 of a layer, against the measured 0.5), and the mean absolute error was 0.18 eV (20% of the mean size) in rev-vdW-DF2, 0.33 (37%) in r²SCAN+rVV10, 0.18 (21%) in optB88-vdW and 0.27 (30%) in RPBE. These are too few for a pass."], "members": [{"member": "none", "note": "The saddle's mode hardly changes the reacting Si–H distance, so it's mainly another motion, such as a turn, a slide or an approach to the slab.", "rev-vdW-DF2": 0.56, "r²SCAN+rVV10": 0.59, "optB88-vdW": 0.58, "RPBE": 0.62}, {"member": "SiCl*, 7 in the cell, or 7.0 a nm²", "note": "Its own record lists doubts. ", "r²SCAN+rVV10": 1.02, "optB88-vdW": 0.98, "RPBE": 1.05}, {"member": "CO*, 8 in the cell, or 7.9 a nm²", "note": "Its own record lists doubts.", "rev-vdW-DF2": 0.47, "r²SCAN+rVV10": 0.6, "optB88-vdW": 0.55, "RPBE": 0.68}]}]}